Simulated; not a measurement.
{"formula": "VNiRhPt", "space_group": "I-4m2", "property": "magnetic moments under pressure", "method": {"name": "r²SCAN, from cells of slightly less and more volume with the shape and atoms relaxed, at 0 K", "program": "dft", "known_error": "In our tests of r²SCAN on three strongly magnetic metals, the net moment's fall with pressure was within 12% of the measured one in two of them, but three times too small in YFe₂, and in 29 crystals whose d ln m/d ln V was 1 or more, another meta-GGA found no magnetic order in half, and typically differed by a factor of two in the rest."}, "notes": ["The values leave out spin–orbit coupling."], "caution": "The crystal's structure or ground state is in some doubt; see the notes after the results.", "values": {"log_moment_slope_with_log_volume": 6.76, "hydrostatic_bulk_modulus_GPa": 245}, "structure": {"cell": {"a": 3.808, "c": 7.228}, "sites": [["V", "2a", 0, 0, 0], ["Ni", "2b", 0, 0, 0.5], ["Rh", "2c", 0, 0.5, 0.25], ["Pt", "2d", 0, 0.5, 0.75]], "relaxed_in": "r²SCAN", "starting_structure": "a calculated one from the Alexandria database"}, "ground_state": {"method": "r²SCAN", "program": "dft", "energy_above_hull_meV_per_atom": 5, "magnetic_order": "antiferromagnetic"}, "notes_on_the_results": {"notes": ["With 2% less and more volume (steps of 0.02 in ln V), and the shape and atoms relaxed, in the same magnetic order, the pressure changes by +5.18 and −4.64 GPa, which is a bulk modulus of 245 GPa. Each 1% of volume changes a by 0.33% and c by 0.34%.", "The integral of the spin density's size, which is 0.33 μB per atom, changes by −13.25% when squeezed and by +13.77% when stretched, so d ln m/d ln V is 6.76.", "The remaining notes are on the crystal's structure and ground state.", "DFT often gives a metal weak moments that the real one lacks, so this one's may not be real."]}, "run_times": {"this_property": ["r²SCAN relaxation in a fixed cell, 8 runs (8 atoms, 810 k-points, spin-polarised, 1 step): 21 to 31 s each on 16 vCPUs, summing to 3.4 min."]}}